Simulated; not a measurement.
{"film": "amorphous InGaZnO₄ of low density (5.53 g/cm³)", "defect": "one H in an oxygen vacancy", "method": "Plane-wave PAW DFT in VASP 6.6.1, with the potentials In_d, Ga_d_GW, Zn, O and H, at 450 eV, in a periodic amorphous cell of about 72 metal atoms, made self-consistent at the one k-point (¼, ¼, ¼). Each run begins with a rough one in PBEsol, which in a charged cell gives a BRMIX warning, as it starts from neutral atoms. Every run is a single point at a structure that r²SCAN relaxed in our DFT code, in a cell that a learned potential had quenched. A defect's structure is a minimum from a search about one site. It needn't be the lowest there, nor its charge the stable one. The cell has one defect for about 100 O, and a uniform background cancels any charge. Its O are matched to the perfect film's by the least movement, which also names any vacant site, and a distance from the defect is from the nearest of that site and its H. r²SCAN and LAK are meta-GGAs, and HSE06 is a screened hybrid. A quadrupole coupling, as NMR sees it, is C_Q = eQV_zz/h, where V_zz is the largest principal value in size of the electric field gradient at the nucleus, with the atoms at rest and no spin. η is that tensor's asymmetry, from 0 to 1, and near 1 the sign of C_Q means little. Q is 2.85783 for ²H, −25.58 for ¹⁷O, 772 for ¹¹⁵In, 107 for ⁷¹Ga and 122 for ⁶⁷Zn, in mb (Pyykkö, Mol. Phys. 116, 1328, 2018), the last good to 8%. The cores are frozen, so their polarisation is left out. The atoms described are any H, any hydroxyl's O, the nearest metal to any H on metal and, where electrons are trapped, the nearby metal or pair of metals whose spheres gain most s electrons in r²SCAN. Beside an H, those must also match the metals that hold the electrons in our DFT code. If that leaves no O or no metal, the most changed one is added, which is that within 4 Å whose 1s level the defect moves most, up or down. In, Ga and Zn count as bonded to O within 2.65, 2.35 and 2.5 Å, and to H within 2.45, 2.2 and 2.25, and H to O within 1.3.", "film's_making": "The film is modelled by 8 cubic, periodic and stoichiometric cells of 168 atoms, with no surface and no hydrogen of their own. A learned potential cooled each from a melt, at 10 K/ps from 1,900 to 700 K, in a swollen box that it then released, which left it less dense, with wider voids. r²SCAN relaxed the cells to zero pressure, though a cube keeps a shear stress of about 1 GPa, and aged them: it put a vacancy (neutral, and +2) or a proton at each O, or a hydride beside each metal atom, relaxed, undid that and relaxed again, and kept any form that was over 0.04 eV lower with no O–O or metal–metal bond. A wider search can still find lower ones. A sputtered or ALD film isn't made so, and its structure may differ.", "known_errors": "Against PySCF's r²SCAN with all electrons in 11 small molecules, the gradients at In, Ga and Zn were on average 10 to 12% too small with the usual potentials, and 2 to 4% with semicore ones, which free the next s and p shells. With either they were about 4% too small at O, and 3% too large at H. In four cells of amorphous InGaZnO₄, semicore potentials raised In's by 10%, Ga's by 9% and Zn's by 4%. No value here is corrected for that. In five defects' cells with the usual potentials, a cutoff of 600 eV or four k-points moved an element's in r²SCAN by under 1% on average. No larger cell was tried, and no second code has repeated a film.", "lab_check": "Against seven measured couplings of Zn, Ga and O in crystalline oxides and hydroxides, r²SCAN's median miss was 20%, which misses our bar of 15%, LAK's 20% and HSE06's 18%. r²SCAN's were 20 to 26% too small at three Ga, 43% at the one Zn, and up to 17% too large at three O. With semicore potentials, which we tried afterwards, its median miss was 18%. We found none at In or H, or in a film.", "series": "Quadrupole couplings: single H atoms in oxygen vacancies in amorphous InGaZnO₄ of low density (5.53 g/cm³)", "cell": {"name": "cell 5, site 152", "atoms_with_no_defect": "In24 Ga24 Zn24 O96", "side_Å": 13.09, "film's_density_g/cm³": 5.53}, "charge": "−1", "hydrogen_is": "H on metal", "metals_about_the_vacant_site_in_the_perfect_film": "In2Zn", "atoms_within_4_Å_of_the_defect_or_described_below,_by_their_numbers_in_this_cell,_xyz_in_Å": "the vacant site: -0.82 0.73 2.43; H 167: 0.00 0.00 0.00; In 1: 0.93 -0.28 1.38; In 7: -1.82 0.22 3.70; Zn 54: -0.92 2.41 2.23; O 76: -0.79 2.35 0.26; O 81: 1.45 -0.20 3.39; O 107: -2.32 -1.21 0.50; O 105: -0.02 -2.66 -1.14; O 159: 1.08 0.42 -2.69; O 126: 2.89 -0.25 0.55; Ga 38: -1.86 -2.13 -1.00; O 119: 0.31 -2.39 1.94; O 140: 0.48 3.51 3.08; O 154: -1.39 1.16 5.52; Ga 44: 0.67 3.10 -0.57; Zn 60: -1.72 -2.34 1.95; In 5: 0.47 1.95 5.19; O 164: -2.70 3.39 2.07; O 153: 2.00 2.57 0.54; In 22: 0.40 -1.55 -2.90; O 142: -3.88 1.06 3.69; O 84: -0.57 -1.38 5.02; O 78: -1.67 -1.28 -2.61; O 106: -2.80 -1.88 3.59; Ga 26: -4.16 2.31 2.43; In 6: -2.72 2.56 -0.32; In 9: 0.99 -2.30 4.09; Ga 45: 2.89 0.13 -2.61; O 102: 2.91 -1.67 -2.02; Ga 24: 3.49 -1.79 -0.20; O 115: -4.27 1.47 0.71", "about_this_form": ["The perfect film here is a lower form of the cell, to which the search for this defect led.", "Its H is bonded as at charge +1, and metals nearby trap the two further electrons. Except in Ga-rich films with no In, such forms nearly always lie over their site's form at +1 in HSE06, even with the Fermi level at the conduction edge."], "nuclei": [{"nucleus": "²H of atom 167", "is": "an H on metal", "neighbours_(and_how_many_O_each_metal_has)": "In at 1.69 Å (3 O); nearest O at 2.50 and 2.67 Å", "C_Q_MHz": {"r²SCAN": 0.069, "LAK": 0.072, "HSE06": 0.069}, "η": {"r²SCAN": 0.04, "LAK": 0.04, "HSE06": 0.04}}, {"nucleus": "¹⁷O of atom 126", "is": "the most changed O within 4 Å", "neighbours_(and_how_many_O_each_metal_has)": "Ga at 1.82 Å (4 O), In at 2.13 Å (3 O), In at 2.20 Å (6 O)", "from_the_defect_Å": 2.95, "in_the_perfect_film": "Ga at 1.85 Å (4 O), In at 2.07 Å (4 O), In at 2.33 Å (6 O)", "moved_from_there_Å": 0.34, "in_the_perfect_film_in_r²SCAN": {"C_Q_MHz": 6.15, "η": 0.67}, "C_Q_MHz": {"r²SCAN": 5.6, "LAK": 5.25, "HSE06": 5.83}, "η": {"r²SCAN": 0.33, "LAK": 0.35, "HSE06": 0.32}}, {"nucleus": "¹¹⁵In of atom 1", "is": "the nearest metal to an H on metal", "neighbours": "O at 2.08, 2.13 and 2.26 Å; H at 1.69 Å; nearest metal Ga at 3.37 Å", "from_the_defect_Å": 1.69, "in_the_perfect_film": "O at 2.06, 2.07, 2.10 and 2.18 Å; nearest metal In at 3.27 Å", "moved_from_there_Å": 0.36, "in_the_perfect_film_in_r²SCAN": {"C_Q_MHz": -297, "η": 0.41}, "C_Q_MHz": {"r²SCAN": -594, "LAK": -584, "HSE06": -623}, "η": {"r²SCAN": 0.55, "LAK": 0.55, "HSE06": 0.54}}, {"nucleus": "¹¹⁵In of atom 7", "is": "a metal with a share of the trapped electrons", "neighbours": "O at 2.09, 2.23, 2.31 and 2.42 Å; nearest metal Zn at 2.79 Å", "from_the_defect_Å": 1.69, "in_the_perfect_film": "O at 2.03, 2.08, 2.14, 2.15 and 2.26 Å; nearest metal Zn at 3.14 Å", "moved_from_there_Å": 0.41, "s_electrons_gained_in_r²SCAN": 0.16, "in_the_perfect_film_in_r²SCAN": {"C_Q_MHz": -189, "η": 0.15}, "C_Q_MHz": {"r²SCAN": -235, "LAK": -240, "HSE06": -249}, "η": {"r²SCAN": 0.58, "LAK": 0.6, "HSE06": 0.58}}], "other_atoms_within_4_Å": {"columns": "the atom (and its neighbours), its distance from the defect in Å, C_Q in MHz in the perfect film in r²SCAN, the same here in r²SCAN, LAK and HSE06, and η here in r²SCAN", "rows": ["Zn 54 (3 O, was 4 O) 1.69 -15.1 -10.5 10.8 10.7 0.98", "O 76 (InGaZn) 2.50 3.89 5.54 5.22 5.72 0.39", "O 81 (In3) 2.63 2.10 3.41 3.19 3.63 0.92", "O 107 (GaZn2) 2.67 4.49 5.02 4.77 5.14 0.38", "O 105 (InGa2) 2.90 3.80 4.06 3.83 4.17 0.32", "O 159 (In2Ga) 2.93 3.93 4.19 3.93 4.39 0.23", "Ga 38 (4 O) 3.00 21.4 21.1 21.0 21.8 0.52", "O 119 (In2GaZn) 3.09 2.95 -3.36 -3.22 -3.37 0.52", "O 140 (InGaZn2) 3.14 3.39 4.16 3.91 4.25 0.91", "O 154 (In3) 3.17 4.01 3.91 3.64 4.04 0.79", "Ga 44 (4 O) 3.22 -16.9 16.0 16.0 16.7 0.92", "Zn 60 (4 O) 3.23 -18.6 -14.6 -14.8 -15.1 0.51", "In 5 (5 O) 3.28 -399 -402 -398 -430 0.84", "O 164 (InGaZn2) 3.28 2.78 2.33 2.09 2.45 0.78", "O 153 (InGaZn) 3.30 3.78 4.07 3.73 4.29 0.75", "In 22 (4 O, was 5 O) 3.31 -222 -236 -232 -249 0.90", "O 142 (InGa2) 3.33 5.99 5.53 5.11 5.75 0.43", "O 84 (In4) 3.35 -1.75 -1.89 -1.74 -2.06 0.42", "O 78 (InGa2) 3.35 3.81 3.81 3.45 4.07 0.23", "O 106 (In2GaZn) 3.47 -2.93 -3.11 -2.98 -3.19 0.84", "Ga 26 (4 O) 3.70 -13.4 -17.6 -17.6 -18.5 0.87", "In 6 (6 O) 3.75 192 224 221 238 0.76", "In 9 (6 O) 3.89 -308 322 320 336 0.97", "Ga 45 (4 O) 3.90 15.1 -14.4 -14.4 -15.0 0.76", "O 102 (Ga2Zn, was InGa2Zn) 3.92 -2.38 2.63 2.53 2.72 0.94", "Ga 24 (4 O) 3.93 13.2 15.2 15.2 15.7 0.86", "O 115 (In2GaZn) 3.93 1.47 1.42 1.33 1.48 0.43"]}, "run_times": ["r²SCAN ground state, with core levels and field gradients, in VASP, 2 runs (168 atoms): 780 to 929 s each on 16 vCPUs (AMD EPYC).", "LAK ground state, with core levels and field gradients, in VASP (168 atoms): 914 s on 16 vCPUs (AMD EPYC).", "HSE06 ground state, with core levels and field gradients, in VASP (168 atoms): 3,096 s on 16 vCPUs (AMD EPYC)."]}